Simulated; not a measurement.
{"formula": "Sr6Ge2N", "space_group": "P2_1/c", "property": "magnetic ground state among collinear orders", "method": {"name": "r²SCAN", "program": "dft", "known_error": "On insulators without a U in our tests, it told rightly whether a magnet has a net moment or is an antiferromagnet in 124 of 135, missed measured ordered moments by 0.4 μB on average, and gave an order to 9 of 22 that really have none. Its competing phases and elements may have used any of our builds. Put on one zero, their energies agreed within 0.13 meV per atom in nine of ten, but about one magnetic run in fifty ended in another state."}, "notes": ["The moments are spins alone, and a site's is that within a sphere whose radius is about 0.4 of its atom's shortest bond.", "A label such as Sr1 counts that element's sites, in the structure's order."], "caution": "Some of these results are doubtful; see the notes after them.", "structure": {"cell": {"a": 7.263, "b": 7.718, "c": 12.632, "beta": 124.73}, "sites": [["Sr", "4e", 0.1448, 0.0271, 0.237], ["Sr", "4e", 0.2252, 0.7124, 0.0483], ["Sr", "4e", 0.3383, 0.1784, 0.049], ["Ge", "4e", 0.268, 0.0693, 0.7486], ["N", "2a", 0, 0, 0]], "relaxed_in": "r²SCAN", "starting_structure": "a calculated one from the Alexandria database"}, "values": {"magnetic_order": "antiferromagnetic", "kind_of_order_is_decided_in_this_method": true, "net_moment_μB_per_formula_unit": 0.0, "site_moments_μB": {"Sr1": [0.01, -0.01], "Sr2": [0.01, -0.01], "Sr3": [0.01, -0.01], "Ge": [0.01, -0.01]}, "list_of_orders": [{"order": "the ground state's order (spins opposed in none of the Ge–Sr3 pairs at 3.17 Å, none of the Ge–Sr1 pairs at 3.19 Å, all of the Ge–Sr2 pairs at 3.21 Å, none of the Ge–Sr1 pairs at 3.22 Å, all of the Sr1–Sr3 pairs at 3.57 Å, all of the Sr1–Sr1 pairs at 5.11 Å, all of the Sr3–Sr3 pairs at 5.13 Å and all of the Sr2–Sr2 pairs at 5.23 Å)", "energy_meV_per_magnetic_atom": -1.1}, {"order": "spins opposed in none of the Ge–Sr3 pairs at 3.17 Å, half of the Ge–Sr1 pairs at 3.19 Å, half of the Ge–Sr2 pairs at 3.21 Å, none of the Ge–Sr1 pairs at 3.22 Å, half of the Sr1–Sr3 pairs at 3.57 Å, none of the Sr1–Sr1 pairs at 5.11 Å, all of the Sr3–Sr3 pairs at 5.13 Å and all of the Sr2–Sr2 pairs at 5.23 Å", "energy_meV_per_magnetic_atom": -0.9}, {"order": "spins opposed in half of the Ge–Sr3 pairs at 3.17 Å, none of the Ge–Sr1 pairs at 3.19 Å, none of the Ge–Sr2 pairs at 3.21 Å, half of the Ge–Sr1 pairs at 3.22 Å, half of the Sr1–Sr3 pairs at 3.57 Å, all of the Sr1–Sr1 pairs at 5.11 Å, all of the Sr3–Sr3 pairs at 5.13 Å and all of the Sr2–Sr2 pairs at 5.23 Å", "energy_meV_per_magnetic_atom": -0.9}, {"order": "parallel spins", "energy_meV_per_magnetic_atom": 0}]}, "ground_state": {"method": "r²SCAN", "program": "dft", "energy_above_hull_meV_per_atom": 0}, "notes_on_the_results": {"notes": ["By their coarse meshes of k-points, the list's energies can be several meV off.", "Spins are parallel out to 3.19 Å, and opposed in all of the Ge–Sr2 pairs at 3.21 Å and in none of the Ge–Sr1 pairs at 3.22 Å. Each spin is spread over several atoms or lies between them. The spin density's absolute value adds up to 0.94 μB per formula unit, and the moments within atomic spheres, without their signs, to 0.10. The state that counts as parallel spins has a net moment of 1.00 μB per formula unit.", "This is the lowest state found from 23 collinear starts. The list's distances and energies, per Sr or Ge atom, are from rougher runs with fewer k-points, on the structure relaxed from parallel spins. With the full k-points, and relaxed only where that promised a gain, this state lies 0.9 meV per Sr or Ge atom below parallel spins. Relaxing this order promised next to no gain, so its structure is the one to which the parallel start relaxed. Most of the moment lies outside the spheres of the atoms that count as magnetic, so these energies aren't couplings between those atoms' spins. The list leaves out the starts that lost their opposed spins, or that were compared only on other k-points, and some higher states. In the list, the state at 0 is a metal. On the structure relaxed from parallel spins, this order lies 0.9 meV per Sr or Ge atom below them with the full k-points, and 0.8 below them with a finer mesh.", "Another opposed order of its spins, which wasn't relaxed, may lie as low, and would have somewhat different moments and bands."]}}